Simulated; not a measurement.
{"material": "VPt₂ on Ge(111)", "family": "metallic compounds on silicon and germanium", "design": {"semiconductor": "Ge", "face": "(111)", "contact": "VPt2"}, "name": "VPt₂ on Ge(111)", "semiconductor": "Ge", "semiconductor_face": "(111)", "contact": "VPt2", "contact_structure": "relaxed from COD 1538092", "contact_space_group": "Immm", "spin": "none, so any magnetic order is left out", "terminating_element": null, "segregated_element": null, "method": "Periodic cells of alternating semiconductor and contact, each with two interfaces and its own orientation of the contact, which takes the strain. The learned potential PET-MAD chose each cell's endings and arrangement. Our DFT code then relaxed all but the semiconductor's middle in r²SCAN (PAW, 480 eV). A barrier joins r²SCAN's Fermi level to the bulk's HSE06 band edges through the electrostatic potential in that middle, with spin–orbit coupling in the valence edge. It and the interface energy are means of the cell's two interfaces. The interface energy is against the bulk semiconductor and the strained contact, whose strain energy is the learned potential's, at the chemical potentials given, which are in the middle of any range that is left free, and against the pure element for any added atoms. That with no reservoir has each cell at the potentials that favour it least, of those that the two crystals allow. A relaxation has settled once its forces are under 0.12 eV/Å and the next step promises under 0.03 eV, or once they are under 0.35 eV/Å and two steps have gained under 0.03 eV.", "check_against_measurements": {"summary": "This method failed its comparison with measurements on such contacts. Against published barriers of 12 compound contacts on Si and Ge, half of them sputtered nitrides and most with one reading, it was 0.30 eV off (root mean square). The difference between two contacts was 0.36 eV off, which is worse than the 0.26 eV of predicting none, and had the right sign in only 7 of 18 pairs that differ by 0.2 eV or more. Three of the nitrides, including the worst miss, had an amorphous layer at the interface, which the calculation lacks, but it fails without them too. SiGe and interface energies are unchecked. So these values are this method's, and aren't known to be a real contact's.", "properties": {}}, "known_limit": "In the comparison with measurements, six of the seven contacts on Ge whose electron barriers were calculated under 0.35 eV measure 0.49 to 0.60 eV. So a low calculated electron barrier on Ge, or a high one for holes, is probably not a real contact's.", "notes": ["every interface is clean and at 0 K; the search lets the outer 3 to 4 Å of each crystal mix, which for a reactive metal can take up most or all of the contact, as that may be only 11 Å thick", "the search is short and can miss the lowest arrangement, and the barriers have no image lowering or band bending", "the k-mesh is shifted to leave out the zone's centre, so states at a band's very edge aren't sampled; a negative barrier means that the Fermi level lies in the band, and its size is rough", "VASP supplied the band edges' small steps from the k-mesh to the true extrema, and the spin–orbit shift"], "caution": "Some of these results are doubtful; see the notes after them.", "electron_barrier_eV": 0.63, "hole_barrier_eV": 0.02, "hse06_band_gap_eV": 0.65, "interface_energy_J_per_m2": 0.57, "interface_energy_with_no_reservoir_J_per_m2": 0.88, "values_are": "means over the cells", "cells_without_a_result": 0, "barrier_standard_error_eV": 0.07, "barrier_standard_error_is": "from the 0.14 eV by which such a contact's cells usually scatter", "chemical_potentials_against_the_elements_eV": {"Ge": 0.0, "V": -0.9, "Pt": -0.45}, "cells": [{"contact_face": "(101)", "contact_strains_percent": [4.6, -4.2], "area_angstrom2": 83.7, "formula": "Ge83Pt49V20", "electron_barrier_eV": 0.62, "hole_barrier_eV": 0.04, "interface_energy_J_per_m2": 0.42, "k_mesh": [4, 2, 1], "largest_force_eV_per_angstrom": 0.091, "relaxation_settled": true, "thickest_mixed_layer_angstrom": 0.5, "contact_atoms": 69, "contact_atoms_over_3.6_angstrom_from_the_semiconductors": 38, "structure_from_the_learned_potential": {"lattice_angstrom": [[0.0, 6.951, 0.0], [-12.04, 0.0, 0.0], [-5.184, 3.235, 34.493]], "species": ["Pt", "Pt", "Pt", "Pt", "Pt", "V", "V", "V", "V", "V", "Pt", "Pt", "Pt", "Pt", "Pt", "Pt", "Pt", "Pt", "Pt", "Pt", "Ge", "Ge", "Ge", "Ge", "Ge", "Ge", "Ge", "Ge", "Ge", "Ge", "Ge", "Ge", "Ge", "Ge", "Ge", "Ge", "Ge", "Ge", "Ge", "Ge", "Ge", "Ge", "Ge", "Ge", "Ge", "Ge", "Ge", "Ge", "Ge", "Ge", "Ge", "Ge", "Ge", "Ge", "Ge", "Ge", "Ge", "Ge", "Ge", "Ge", "Ge", "Ge", "Ge", "Ge", "Ge", "Ge", "Ge", "Ge", "Ge", "Ge", "Ge", "Ge", "Ge", "Ge", "Ge", "Ge", "Ge", "Ge", "Ge", "Ge", "Ge", "Ge", "Ge", "Ge", "Ge", "Ge", "Ge", "Ge", "Ge", "Ge", "Ge", "Ge", "Ge", "Ge", "Ge", "Ge", "Ge", "Ge", "Ge", "Ge", "Ge", "Ge", "Pt", "Pt", "Pt", "Pt", "Ge", "Pt", "Pt", "Pt", "Pt", "Pt", "V", "V", "V", "V", "V", "Pt", "Pt", "Pt", "Pt", "Pt", "Pt", "Pt", "Pt", "Pt", "Pt", "V", "V", "V", "V", "V", "Pt", "Pt", "Pt", "Pt", "Pt", "Pt", "Pt", "Pt", "Pt", "Pt", "V", "V", "V", "V", "V", "Pt", "Pt", "Pt", "Pt", "Pt"], "cartesian_positions_angstrom": [[-8.492, 0.512, -14.224], [-10.919, 4.731, -14.235], [-3.713, 6.166, -14.189], [-1.275, 2.039, -14.2], [-6.118, 3.34, -14.156], [-3.83, 1.646, -13.429], [-6.237, 5.773, -13.396], [-8.614, 2.963, -13.384], [-1.438, 4.45, -13.416], [-11.026, 0.23, -13.378], [-4.132, 4.18, -12.43], [-1.794, 7.023, -12.451], [-6.511, 1.288, -12.393], [-8.967, 5.434, -12.354], [-11.363, 2.757, -12.358], [-11.732, 5.396, -11.643], [-9.226, 1.147, -11.612], [-6.757, 3.912, -11.295], [-2.008, 2.626, -11.283], [-4.361, 6.738, -11.164], [-2.328, 5.124, -10.959], [-4.666, 2.269, -10.96], [-12.035, 0.892, -10.915], [-9.472, 3.545, -10.886], [-7.129, 6.387, -10.89], [-6.032, 3.468, -8.824], [-2.016, 3.455, -8.798], [-4.076, 6.89, -8.694], [-7.942, 6.952, -8.597], [-12.028, 0.085, -8.568], [-9.968, 3.542, -8.497], [-0.025, 4.644, -7.845], [-4.032, 4.584, -7.825], [-2.073, 1.154, -7.807], [-9.978, 1.183, -7.791], [-5.988, 1.207, -7.774], [-7.947, 4.65, -7.737], [-6.02, 1.158, -5.325], [-8.027, 4.634, -5.325], [-2.007, 1.158, -5.325], [-4.013, 4.634, -5.325], [-10.033, 1.158, -5.325], [0.0, 4.634, -5.325], [-4.013, 2.317, -4.506], [-6.02, 5.793, -4.506], [0.0, 2.317, -4.506], [-2.007, 5.793, -4.506], [-8.027, 2.317, -4.506], [-10.033, 5.793, -4.506], [-4.013, 2.317, -2.048], [-6.02, 5.793, -2.048], [0.0, 2.317, -2.048], [-2.007, 5.793, -2.048], [-8.027, 2.317, -2.048], [-10.033, 5.793, -2.048], [-2.007, 3.476, -1.229], [-4.013, 6.951, -1.229], [-10.033, 3.476, -1.229], [0.0, 6.951, -1.229], [-6.02, 3.476, -1.229], [-8.027, 6.951, -1.229], [-2.007, 3.476, 1.229], [-4.013, 6.951, 1.229], [-10.033, 3.476, 1.229], [0.0, 6.951, 1.229], [-6.02, 3.476, 1.229], [-8.027, 6.951, 1.229], [0.0, 4.634, 2.048], [-2.007, 1.158, 2.048], [-8.027, 4.634, 2.048], [-10.033, 1.158, 2.048], [-4.013, 4.634, 2.048], [-6.02, 1.158, 2.048], [0.0, 4.634, 4.506], [-2.007, 1.158, 4.506], [-8.027, 4.634, 4.506], [-10.033, 1.158, 4.506], [-4.013, 4.634, 4.506], [-6.02, 1.158, 4.506], [-10.033, 5.793, 5.325], [0.0, 2.317, 5.325], [-6.02, 5.793, 5.325], [-8.027, 2.317, 5.325], [-2.007, 5.793, 5.325], [-4.013, 2.317, 5.325], [-10.107, 5.782, 7.714], [-0.034, 2.277, 7.769], [-8.088, 2.294, 7.778], [-1.989, 5.838, 7.816], [-3.942, 2.318, 7.818], [-6.002, 5.787, 7.88], [-8.111, 6.899, 8.52], [-6.037, 3.379, 8.556], [-10.122, 3.489, 8.578], [-1.937, 3.539, 8.72], [-12.02, 0.007, 8.781], [-3.996, 0.005, 8.839], [-8.899, 0.13, 10.836], [-5.999, 2.518, 10.872], [-10.909, 4.061, 10.875], [-3.469, 5.394, 10.932], [-1.323, 1.278, 10.984], [-1.579, 3.746, 11.214], [-11.352, 6.557, 11.224], [-3.934, 0.964, 11.37], [-8.748, 2.432, 11.655], [-6.64, 5.213, 11.716], [-6.658, 0.687, 12.325], [-9.149, 5.092, 12.357], [-4.447, 3.682, 12.364], [-11.485, 2.24, 12.42], [-1.829, 6.327, 12.491], [-9.419, 0.578, 13.437], [-11.833, 4.716, 13.429], [-2.123, 1.883, 13.459], [-6.974, 3.222, 13.434], [-4.52, 6.111, 13.444], [-4.708, 1.597, 14.136], [-2.352, 4.292, 14.156], [-11.93, 0.22, 14.196], [-7.156, 5.722, 14.235], [-9.522, 3.028, 14.254], [-5.082, 4.177, 15.043], [-0.25, 2.791, 15.058], [-2.678, -0.036, 15.062], [-7.478, 1.362, 15.039], [-9.924, 5.584, 15.05], [-10.053, 1.064, 15.97], [-5.26, 6.62, 15.941], [-7.645, 3.827, 15.994], [-0.44, 5.214, 15.946], [-2.826, 2.405, 15.935], [-7.853, 6.267, 16.849], [-3.012, 4.845, 16.83], [-5.418, 2.11, 16.813], [-10.23, 3.493, 16.857], [-0.614, 0.693, 16.831], [-5.755, 4.717, 17.668], [-0.946, 3.281, 17.661], [-3.37, 0.502, 17.659], [-8.16, 1.916, 17.676], [-10.596, 6.085, 17.68], [-10.753, 1.555, 18.552], [-5.944, 0.195, 18.522], [-8.334, 4.356, 18.567], [-1.108, 5.702, 18.538], [-3.513, 2.929, 18.53], [-8.541, 6.805, 19.455], [-3.678, 5.374, 19.463], [-6.103, 2.649, 19.447], [-10.932, 4.001, 19.455], [-1.292, 1.184, 19.455]]}, "structure_relaxed_in_r2scan": {"lattice_angstrom": [[0.0, 6.951, 0.0], [-12.04, 0.0, 0.0], [-5.204, 3.261, 34.412]], "species": ["Pt", "Pt", "Pt", "Pt", "Pt", "V", "V", "V", "V", "V", "Pt", "Pt", "Pt", "Pt", "Pt", "Pt", "Pt", "Pt", "Pt", "Pt", "Ge", "Ge", "Ge", "Ge", "Ge", "Ge", "Ge", "Ge", "Ge", "Ge", "Ge", "Ge", "Ge", "Ge", "Ge", "Ge", "Ge", "Ge", "Ge", "Ge", "Ge", "Ge", "Ge", "Ge", "Ge", "Ge", "Ge", "Ge", "Ge", "Ge", "Ge", "Ge", "Ge", "Ge", "Ge", "Ge", "Ge", "Ge", "Ge", "Ge", "Ge", "Ge", "Ge", "Ge", "Ge", "Ge", "Ge", "Ge", "Ge", "Ge", "Ge", "Ge", "Ge", "Ge", "Ge", "Ge", "Ge", "Ge", "Ge", "Ge", "Ge", "Ge", "Ge", "Ge", "Ge", "Ge", "Ge", "Ge", "Ge", "Ge", "Ge", "Ge", "Ge", "Ge", "Ge", "Ge", "Ge", "Ge", "Ge", "Ge", "Ge", "Ge", "Pt", "Pt", "Pt", "Pt", "Ge", "Pt", "Pt", "Pt", "Pt", "Pt", "V", "V", "V", "V", "V", "Pt", "Pt", "Pt", "Pt", "Pt", "Pt", "Pt", "Pt", "Pt", "Pt", "V", "V", "V", "V", "V", "Pt", "Pt", "Pt", "Pt", "Pt", "Pt", "Pt", "Pt", "Pt", "Pt", "V", "V", "V", "V", "V", "Pt", "Pt", "Pt", "Pt", "Pt"], "cartesian_positions_angstrom": [[-8.487, 0.501, -14.18], [-10.942, 4.741, -14.195], [-3.723, 6.161, -14.14], [-1.267, 2.06, -14.157], [-6.124, 3.343, -14.132], [-3.836, 1.647, -13.363], [-6.26, 5.776, -13.332], [-8.613, 2.956, -13.308], [-1.464, 4.469, -13.381], [-11.046, 0.219, -13.313], [-4.152, 4.161, -12.398], [-1.788, 7.02, -12.434], [-6.535, 1.315, -12.365], [-9.014, 5.439, -12.351], [-11.345, 2.745, -12.351], [-11.77, 5.338, -11.576], [-9.239, 1.11, -11.55], [-6.786, 3.91, -11.336], [-1.984, 2.65, -11.297], [-4.377, 6.733, -11.216], [-2.34, 5.14, -10.933], [-4.662, 2.28, -10.884], [-12.019, 0.87, -10.897], [-9.458, 3.531, -10.857], [-7.179, 6.408, -10.867], [-6.043, 3.5, -8.826], [-2.03, 3.453, -8.796], [-4.089, 6.921, -8.725], [-7.944, 6.968, -8.566], [-12.026, 0.097, -8.549], [-9.986, 3.56, -8.484], [-0.046, 4.648, -7.845], [-4.038, 4.611, -7.838], [-2.084, 1.141, -7.809], [-9.981, 1.196, -7.787], [-5.986, 1.23, -7.777], [-7.961, 4.659, -7.735], [-6.02, 1.158, -5.325], [-8.027, 4.634, -5.325], [-2.007, 1.158, -5.325], [-4.013, 4.634, -5.325], [-10.033, 1.158, -5.325], [0.0, 4.634, -5.325], [-4.013, 2.317, -4.506], [-6.02, 5.793, -4.506], [0.0, 2.317, -4.506], [-2.007, 5.793, -4.506], [-8.027, 2.317, -4.506], [-10.033, 5.793, -4.506], [-4.013, 2.317, -2.048], [-6.02, 5.793, -2.048], [0.0, 2.317, -2.048], [-2.007, 5.793, -2.048], [-8.027, 2.317, -2.048], [-10.033, 5.793, -2.048], [-2.007, 3.476, -1.229], [-4.013, 6.951, -1.229], [-10.033, 3.476, -1.229], [0.0, 6.951, -1.229], [-6.02, 3.476, -1.229], [-8.027, 6.951, -1.229], [-2.007, 3.476, 1.229], [-4.013, 6.951, 1.229], [-10.033, 3.476, 1.229], [0.0, 6.951, 1.229], [-6.02, 3.476, 1.229], [-8.027, 6.951, 1.229], [0.0, 4.634, 2.048], [-2.007, 1.158, 2.048], [-8.027, 4.634, 2.048], [-10.033, 1.158, 2.048], [-4.013, 4.634, 2.048], [-6.02, 1.158, 2.048], [0.0, 4.634, 4.506], [-2.007, 1.158, 4.506], [-8.027, 4.634, 4.506], [-10.033, 1.158, 4.506], [-4.013, 4.634, 4.506], [-6.02, 1.158, 4.506], [-10.033, 5.793, 5.325], [0.0, 2.317, 5.325], [-6.02, 5.793, 5.325], [-8.027, 2.317, 5.325], [-2.007, 5.793, 5.325], [-4.013, 2.317, 5.325], [-10.078, 5.763, 7.715], [-0.021, 2.26, 7.775], [-8.078, 2.277, 7.78], [-1.973, 5.817, 7.82], [-3.917, 2.331, 7.823], [-5.973, 5.778, 7.881], [-8.086, 6.874, 8.518], [-6.027, 3.368, 8.529], [-10.106, 3.47, 8.572], [-1.908, 3.519, 8.735], [-11.99, -0.026, 8.759], [-3.961, -0.005, 8.834], [-8.89, 0.15, 10.821], [-6.004, 2.551, 10.852], [-10.928, 4.065, 10.861], [-3.429, 5.382, 10.916], [-1.316, 1.261, 10.959], [-1.541, 3.737, 11.232], [-11.352, 6.594, 11.233], [-3.903, 0.955, 11.372], [-8.722, 2.452, 11.655], [-6.643, 5.171, 11.756], [-6.619, 0.669, 12.26], [-9.168, 5.106, 12.347], [-4.402, 3.644, 12.363], [-11.444, 2.236, 12.446], [-1.806, 6.32, 12.508], [-9.456, 0.593, 13.414], [-11.83, 4.732, 13.399], [-2.093, 1.879, 13.44], [-6.928, 3.172, 13.435], [-4.516, 6.088, 13.404], [-4.73, 1.578, 14.131], [-2.361, 4.295, 14.175], [-11.931, 0.232, 14.201], [-7.157, 5.682, 14.236], [-9.491, 3.043, 14.265], [-5.071, 4.169, 15.04], [-0.253, 2.815, 15.046], [-2.718, -0.024, 15.039], [-7.515, 1.334, 15.014], [-9.945, 5.598, 15.039], [-10.082, 1.08, 15.967], [-5.294, 6.63, 15.895], [-7.639, 3.83, 15.99], [-0.466, 5.24, 15.923], [-2.847, 2.428, 15.904], [-7.874, 6.261, 16.847], [-3.008, 4.862, 16.827], [-5.444, 2.114, 16.795], [-10.224, 3.504, 16.855], [-0.641, 0.711, 16.816], [-5.748, 4.741, 17.639], [-0.95, 3.292, 17.63], [-3.403, 0.516, 17.628], [-8.163, 1.915, 17.653], [-10.62, 6.095, 17.644], [-10.756, 1.567, 18.535], [-5.983, 0.219, 18.506], [-8.329, 4.353, 18.573], [-1.101, 5.71, 18.497], [-3.519, 2.948, 18.493], [-8.563, 6.819, 19.434], [-3.652, 5.39, 19.44], [-6.108, 2.687, 19.407], [-10.936, 4.018, 19.43], [-1.314, 1.188, 19.419]]}}, {"contact_face": "(013)", "contact_strains_percent": [-1.6, -1.7], "area_angstrom2": 55.8, "formula": "Ge56Pt34V14", "electron_barrier_eV": 0.62, "hole_barrier_eV": 0.04, "interface_energy_J_per_m2": 0.73, "k_mesh": [4, 4, 1], "largest_force_eV_per_angstrom": 0.107, "relaxation_settled": true, "thickest_mixed_layer_angstrom": 0.0, "contact_atoms": 48, "contact_atoms_over_3.6_angstrom_from_the_semiconductors": 32, "structure_from_the_learned_potential": {"lattice_angstrom": [[8.027, 0.0, 0.0], [-4.013, 6.951, 0.0], [-3.099, 2.078, 35.775]], "species": ["Pt", "Pt", "Pt", "V", "V", "Pt", "Pt", "V", "Pt", "V", "Pt", "Pt", "Pt", "Pt", "Pt", "Ge", "Ge", "Ge", "Ge", "Ge", "Ge", "Ge", "Ge", "Ge", "Ge", "Ge", "Ge", "Ge", "Ge", "Ge", "Ge", "Ge", "Ge", "Ge", "Ge", "Ge", "Ge", "Ge", "Ge", "Ge", "Ge", "Ge", "Ge", "Ge", "Ge", "Ge", "Ge", "Ge", "Ge", "Ge", "Ge", "Ge", "Ge", "Ge", "Ge", "Ge", "Ge", "Ge", "Ge", "Ge", "Ge", "Ge", "Ge", "Ge", "Ge", "Ge", "Ge", "Ge", "Ge", "Ge", "Ge", "Pt", "Pt", "Pt", "Pt", "Pt", "V", "Pt", "V", "Pt", "Pt", "V", "V", "Pt", "Pt", "Pt", "Pt", "Pt", "Pt", "V", "V", "V", "Pt", "Pt", "Pt", "Pt", "Pt", "Pt", "V", "V", "V", "Pt", "Pt", "Pt"], "cartesian_positions_angstrom": [[-2.616, 6.958, -14.582], [-1.307, 4.685, -14.595], [0.092, 2.374, -14.532], [2.749, 2.296, -14.534], [1.352, 4.716, -14.527], [5.34, 2.316, -14.474], [2.67, 6.946, -14.474], [0.015, 6.958, -14.267], [3.873, 4.556, -13.917], [6.699, 1.557, -12.471], [1.337, 1.537, -12.188], [-0.01, 3.871, -12.192], [2.008, 5.829, -12.142], [4.039, 2.309, -12.142], [-1.907, 5.854, -12.088], [4.087, 0.048, -11.163], [4.046, 6.707, -11.065], [5.823, 3.631, -11.066], [2.188, 3.585, -11.035], [0.009, 6.957, -8.664], [-4.003, 6.928, -8.606], [-2.018, 3.492, -8.608], [2.017, 3.482, -8.586], [6.027, 1.16, -7.81], [2.017, 1.152, -7.804], [0.0, 4.647, -7.804], [4.012, 4.631, -7.753], [2.007, 1.158, -5.325], [0.0, 4.634, -5.325], [6.02, 1.158, -5.325], [4.013, 4.634, -5.325], [4.013, 2.317, -4.506], [2.007, 5.793, -4.506], [0.0, 2.317, -4.506], [-2.007, 5.793, -4.506], [4.013, 2.317, -2.048], [2.007, 5.793, -2.048], [0.0, 2.317, -2.048], [-2.007, 5.793, -2.048], [-2.007, 3.476, -1.229], [-4.013, 6.951, -1.229], [2.007, 3.476, -1.229], [0.0, 6.951, -1.229], [6.02, 3.476, 1.229], [4.013, 6.951, 1.229], [2.007, 3.476, 1.229], [0.0, 6.951, 1.229], [0.0, 4.634, 2.048], [2.007, 1.158, 2.048], [4.013, 4.634, 2.048], [6.02, 1.158, 2.048], [0.0, 4.634, 4.506], [2.007, 1.158, 4.506], [4.013, 4.634, 4.506], [6.02, 1.158, 4.506], [2.007, 5.793, 5.325], [4.013, 2.317, 5.325], [-2.007, 5.793, 5.325], [0.0, 2.317, 5.325], [4.013, 2.319, 7.752], [-2.019, 5.8, 7.803], [-0.001, 2.307, 7.803], [2.002, 5.794, 7.81], [6.008, 3.47, 8.586], [2.018, 3.461, 8.605], [4.002, 0.021, 8.608], [-4.021, 6.95, 8.663], [5.836, 3.378, 11.036], [3.977, 0.254, 11.065], [2.199, 3.334, 11.064], [3.944, 6.918, 11.164], [1.91, 1.112, 12.094], [6.014, 1.134, 12.14], [3.981, 4.656, 12.141], [-1.339, 5.423, 12.191], [0.008, 3.089, 12.194], [1.33, 5.412, 12.471], [4.154, 2.41, 13.932], [-0.016, 0.003, 14.259], [2.688, 4.65, 14.477], [5.36, 0.022, 14.48], [5.281, 4.672, 14.529], [6.677, 2.252, 14.524], [-0.089, 4.594, 14.534], [2.615, 0.01, 14.583], [1.305, 2.281, 14.595], [-1.479, 3.785, 16.717], [-2.833, 6.108, 16.688], [-0.154, 1.46, 16.696], [2.49, 1.436, 16.836], [1.154, 3.783, 16.803], [-0.177, 6.078, 16.774], [2.449, 6.059, 16.818], [5.108, 1.439, 16.76], [3.8, 3.722, 16.749], [1.13, 5.324, 19.03], [3.837, 0.657, 19.018], [2.482, 2.988, 18.961], [5.108, 2.969, 18.999], [3.777, 5.259, 18.971], [6.451, 0.657, 18.937], [1.07, 0.637, 19.082], [-0.263, 2.938, 19.09], [-1.617, 5.263, 19.061]]}, "structure_relaxed_in_r2scan": {"lattice_angstrom": [[8.027, 0.0, 0.0], [-4.013, 6.951, 0.0], [-3.064, 2.077, 35.714]], "species": ["Pt", "Pt", "Pt", "V", "V", "Pt", "Pt", "V", "Pt", "V", "Pt", "Pt", "Pt", "Pt", "Pt", "Ge", "Ge", "Ge", "Ge", "Ge", "Ge", "Ge", "Ge", "Ge", "Ge", "Ge", "Ge", "Ge", "Ge", "Ge", "Ge", "Ge", "Ge", "Ge", "Ge", "Ge", "Ge", "Ge", "Ge", "Ge", "Ge", "Ge", "Ge", "Ge", "Ge", "Ge", "Ge", "Ge", "Ge", "Ge", "Ge", "Ge", "Ge", "Ge", "Ge", "Ge", "Ge", "Ge", "Ge", "Ge", "Ge", "Ge", "Ge", "Ge", "Ge", "Ge", "Ge", "Ge", "Ge", "Ge", "Ge", "Pt", "Pt", "Pt", "Pt", "Pt", "V", "Pt", "V", "Pt", "Pt", "V", "V", "Pt", "Pt", "Pt", "Pt", "Pt", "Pt", "V", "V", "V", "Pt", "Pt", "Pt", "Pt", "Pt", "Pt", "V", "V", "V", "Pt", "Pt", "Pt"], "cartesian_positions_angstrom": [[-2.642, 6.925, -14.56], [-1.319, 4.674, -14.577], [0.08, 2.363, -14.497], [2.744, 2.319, -14.515], [1.354, 4.699, -14.506], [5.34, 2.324, -14.439], [2.652, 6.948, -14.44], [-0.028, 6.961, -14.236], [3.843, 4.553, -13.848], [6.718, 1.554, -12.429], [1.354, 1.528, -12.19], [0.004, 3.874, -12.186], [2.007, 5.85, -12.133], [4.064, 2.298, -12.138], [-1.858, 5.868, -12.058], [4.116, 0.069, -11.153], [4.072, 6.701, -11.053], [5.844, 3.635, -11.051], [2.214, 3.594, -11.065], [0.01, 6.956, -8.647], [-3.993, 6.931, -8.594], [-2.017, 3.497, -8.591], [2.011, 3.478, -8.598], [6.027, 1.163, -7.816], [2.017, 1.159, -7.809], [-0.002, 4.647, -7.81], [4.003, 4.632, -7.758], [2.007, 1.158, -5.325], [0.0, 4.634, -5.325], [6.02, 1.158, -5.325], [4.013, 4.634, -5.325], [4.013, 2.317, -4.506], [2.007, 5.793, -4.506], [0.0, 2.317, -4.506], [-2.007, 5.793, -4.506], [4.013, 2.317, -2.048], [2.007, 5.793, -2.048], [0.0, 2.317, -2.048], [-2.007, 5.793, -2.048], [-2.007, 3.476, -1.229], [-4.013, 6.951, -1.229], [2.007, 3.476, -1.229], [0.0, 6.951, -1.229], [6.02, 3.476, 1.229], [4.013, 6.951, 1.229], [2.007, 3.476, 1.229], [0.0, 6.951, 1.229], [0.0, 4.634, 2.048], [2.007, 1.158, 2.048], [4.013, 4.634, 2.048], [6.02, 1.158, 2.048], [0.0, 4.634, 4.506], [2.007, 1.158, 4.506], [4.013, 4.634, 4.506], [6.02, 1.158, 4.506], [2.007, 5.793, 5.325], [4.013, 2.317, 5.325], [-2.007, 5.793, 5.325], [0.0, 2.317, 5.325], [4.021, 2.323, 7.76], [-2.02, 5.796, 7.811], [-0.0, 2.308, 7.812], [1.997, 5.792, 7.818], [6.013, 3.477, 8.603], [2.015, 3.46, 8.596], [3.99, 0.024, 8.6], [-4.026, 6.95, 8.652], [5.808, 3.371, 11.073], [3.948, 0.263, 11.061], [2.177, 3.328, 11.058], [3.906, 6.895, 11.16], [1.852, 1.096, 12.071], [6.015, 1.115, 12.142], [3.956, 4.665, 12.148], [-1.361, 5.437, 12.204], [-0.008, 3.094, 12.199], [1.305, 5.412, 12.441], [4.178, 2.413, 13.862], [0.026, 0.007, 14.237], [2.684, 4.645, 14.453], [5.371, 0.021, 14.452], [5.277, 4.648, 14.526], [6.668, 2.27, 14.516], [-0.085, 4.606, 14.512], [2.636, 0.044, 14.576], [1.313, 2.296, 14.594], [-1.47, 3.783, 16.707], [-2.835, 6.101, 16.657], [-0.164, 1.449, 16.675], [2.469, 1.437, 16.845], [1.151, 3.769, 16.791], [-0.182, 6.08, 16.735], [2.43, 6.044, 16.782], [5.109, 1.437, 16.731], [3.809, 3.722, 16.721], [1.136, 5.32, 19.012], [3.85, 0.653, 18.998], [2.516, 2.998, 18.951], [5.13, 2.962, 18.996], [3.796, 5.272, 18.94], [6.49, 0.654, 18.887], [1.098, 0.641, 19.051], [-0.244, 2.941, 19.068], [-1.609, 5.26, 19.019]]}}, {"contact_face": "(013)", "contact_strains_percent": [-1.6, -1.7], "area_angstrom2": 55.8, "formula": "Ge59Pt35V17", "electron_barrier_eV": 0.67, "hole_barrier_eV": -0.02, "interface_energy_J_per_m2": 0.67, "k_mesh": [4, 4, 1], "largest_force_eV_per_angstrom": 0.055, "relaxation_settled": true, "thickest_mixed_layer_angstrom": 2.5, "contact_atoms": 52, "contact_atoms_over_3.6_angstrom_from_the_semiconductors": 27, "structure_from_the_learned_potential": {"lattice_angstrom": [[8.027, 0.0, 0.0], [-4.013, 6.951, 0.0], [-3.187, 0.425, 37.131]], "species": ["V", "V", "Pt", "Pt", "Pt", "V", "Pt", "Pt", "Pt", "Ge", "V", "V", "Pt", "Pt", "Pt", "Pt", "Ge", "Ge", "Ge", "Ge", "Ge", "Ge", "Ge", "Ge", "Ge", "Ge", "Ge", "Ge", "Ge", "Ge", "Ge", "Ge", "Ge", "Ge", "Ge", "Ge", "Ge", "Ge", "Ge", "Ge", "Ge", "Ge", "Ge", "Ge", "Ge", "Ge", "Ge", "Ge", "Ge", "Ge", "Ge", "Ge", "Ge", "Ge", "Ge", "Ge", "Ge", "Ge", "Ge", "Ge", "Ge", "Ge", "Ge", "Ge", "Ge", "Ge", "Ge", "Ge", "Ge", "Pt", "Ge", "Pt", "Pt", "Ge", "Ge", "Pt", "Pt", "Pt", "Pt", "V", "Ge", "V", "Ge", "V", "Pt", "Pt", "Pt", "Pt", "V", "Pt", "Pt", "V", "V", "Pt", "Pt", "Pt", "V", "V", "V", "Pt", "Pt", "Pt", "Pt", "Pt", "Pt", "V", "V", "V", "Pt", "Pt", "Pt"], "cartesian_positions_angstrom": [[0.647, 1.819, -14.867], [3.391, 1.817, -14.869], [-1.996, 6.46, -14.779], [0.67, 6.467, -14.69], [3.365, 6.47, -14.69], [6.03, 1.777, -14.647], [2.02, 4.05, -14.593], [4.704, 4.013, -14.477], [-0.667, 4.011, -14.484], [2.017, 1.157, -12.815], [0.606, 4.958, -12.557], [3.416, 4.957, -12.554], [6.025, 0.253, -12.405], [-0.051, 2.358, -12.206], [4.077, 2.36, -12.2], [-2.006, 5.754, -12.055], [-1.999, 3.47, -11.14], [2.01, 3.432, -11.092], [3.991, 0.055, -11.045], [0.029, 0.058, -11.043], [-2.001, 3.465, -8.667], [2.012, 3.466, -8.626], [0.005, 0.02, -8.583], [4.016, 0.018, -8.586], [-0.008, 4.628, -7.807], [4.03, 4.628, -7.807], [6.023, 1.18, -7.784], [2.011, 1.166, -7.769], [2.007, 1.158, -5.325], [0.0, 4.634, -5.325], [6.02, 1.158, -5.325], [4.013, 4.634, -5.325], [4.013, 2.317, -4.506], [2.007, 5.793, -4.506], [0.0, 2.317, -4.506], [-2.007, 5.793, -4.506], [4.013, 2.317, -2.048], [2.007, 5.793, -2.048], [0.0, 2.317, -2.048], [-2.007, 5.793, -2.048], [-2.007, 3.476, -1.229], [-4.013, 6.951, -1.229], [2.007, 3.476, -1.229], [0.0, 6.951, -1.229], [6.02, 3.476, 1.229], [4.013, 6.951, 1.229], [2.007, 3.476, 1.229], [0.0, 6.951, 1.229], [0.0, 4.634, 2.048], [2.007, 1.158, 2.048], [4.013, 4.634, 2.048], [6.02, 1.158, 2.048], [0.0, 4.634, 4.506], [2.007, 1.158, 4.506], [4.013, 4.634, 4.506], [6.02, 1.158, 4.506], [2.007, 5.793, 5.325], [4.013, 2.317, 5.325], [-2.007, 5.793, 5.325], [0.0, 2.317, 5.325], [-0.005, 2.256, 7.763], [4.146, 2.369, 7.803], [-2.039, 5.871, 7.802], [1.945, 5.678, 7.801], [4.012, 0.052, 8.634], [2.045, 3.305, 8.652], [3.88, 6.894, 8.667], [-1.871, 3.594, 8.715], [-0.228, 2.184, 11.014], [3.147, 6.739, 10.994], [3.282, 0.538, 11.027], [-1.334, 4.423, 11.052], [2.186, 2.82, 11.109], [1.124, 5.121, 11.138], [4.205, 4.398, 11.23], [4.202, 1.764, 13.026], [-1.368, 6.303, 13.175], [6.982, 1.672, 13.283], [1.482, 6.305, 13.35], [0.191, 3.987, 13.383], [4.129, 6.267, 13.41], [5.538, 3.935, 13.451], [1.629, 1.739, 13.476], [2.841, 4.026, 13.488], [-1.165, 4.81, 15.52], [4.189, 4.803, 15.581], [1.496, 4.807, 15.583], [5.523, 2.366, 15.579], [4.163, 0.114, 15.57], [2.87, 2.397, 15.606], [0.174, 2.393, 15.64], [1.53, 0.09, 15.696], [6.844, 0.105, 15.705], [5.515, 0.849, 17.818], [2.85, 0.861, 17.823], [0.175, 0.856, 17.841], [1.518, 3.137, 17.892], [-1.177, 3.137, 17.902], [4.198, 3.129, 17.914], [-2.499, 5.414, 17.937], [2.848, 5.406, 17.951], [0.166, 5.411, 17.937], [5.515, 3.878, 20.152], [2.846, 3.886, 20.177], [0.179, 3.876, 20.15], [1.504, 6.142, 20.156], [-1.163, 6.149, 20.165], [4.187, 6.142, 20.156], [1.52, 1.466, 20.192], [6.856, 1.47, 20.15], [4.174, 1.468, 20.188]]}, "structure_relaxed_in_r2scan": {"lattice_angstrom": [[8.027, 0.0, 0.0], [-4.013, 6.951, 0.0], [-3.217, 0.628, 37.077]], "species": ["V", "V", "Pt", "Pt", "Pt", "V", "Pt", "Pt", "Pt", "Ge", "V", "V", "Pt", "Pt", "Pt", "Pt", "Ge", "Ge", "Ge", "Ge", "Ge", "Ge", "Ge", "Ge", "Ge", "Ge", "Ge", "Ge", "Ge", "Ge", "Ge", "Ge", "Ge", "Ge", "Ge", "Ge", "Ge", "Ge", "Ge", "Ge", "Ge", "Ge", "Ge", "Ge", "Ge", "Ge", "Ge", "Ge", "Ge", "Ge", "Ge", "Ge", "Ge", "Ge", "Ge", "Ge", "Ge", "Ge", "Ge", "Ge", "Ge", "Ge", "Ge", "Ge", "Ge", "Ge", "Ge", "Ge", "Ge", "Pt", "Ge", "Pt", "Pt", "Ge", "Ge", "Pt", "Pt", "Pt", "Pt", "V", "Ge", "V", "Ge", "V", "Pt", "Pt", "Pt", "Pt", "V", "Pt", "Pt", "V", "V", "Pt", "Pt", "Pt", "V", "V", "V", "Pt", "Pt", "Pt", "Pt", "Pt", "Pt", "V", "V", "V", "Pt", "Pt", "Pt"], "cartesian_positions_angstrom": [[0.674, 1.634, -14.846], [3.384, 1.619, -14.838], [-1.988, 6.285, -14.664], [0.675, 6.291, -14.694], [3.379, 6.28, -14.697], [6.06, 1.614, -14.637], [2.042, 3.879, -14.51], [4.704, 3.838, -14.539], [-0.627, 3.838, -14.545], [2.016, 1.117, -12.736], [0.337, 4.93, -12.527], [3.704, 4.928, -12.519], [6.042, 0.108, -12.458], [-0.094, 2.327, -12.26], [4.133, 2.326, -12.282], [-1.973, 5.841, -11.754], [-2.001, 3.46, -11.156], [2.024, 3.444, -11.187], [4.096, 0.165, -10.973], [-0.043, 0.152, -10.972], [-1.997, 3.501, -8.678], [2.016, 3.503, -8.676], [-0.011, 0.05, -8.532], [4.033, 0.053, -8.534], [0.004, 4.648, -7.816], [4.024, 4.645, -7.817], [6.022, 1.232, -7.754], [2.009, 1.212, -7.785], [2.007, 1.158, -5.325], [0.0, 4.634, -5.325], [6.02, 1.158, -5.325], [4.013, 4.634, -5.325], [4.013, 2.317, -4.506], [2.007, 5.793, -4.506], [0.0, 2.317, -4.506], [-2.007, 5.793, -4.506], [4.013, 2.317, -2.048], [2.007, 5.793, -2.048], [0.0, 2.317, -2.048], [-2.007, 5.793, -2.048], [-2.007, 3.476, -1.229], [-4.013, 6.951, -1.229], [2.007, 3.476, -1.229], [0.0, 6.951, -1.229], [6.02, 3.476, 1.229], [4.013, 6.951, 1.229], [2.007, 3.476, 1.229], [0.0, 6.951, 1.229], [0.0, 4.634, 2.048], [2.007, 1.158, 2.048], [4.013, 4.634, 2.048], [6.02, 1.158, 2.048], [0.0, 4.634, 4.506], [2.007, 1.158, 4.506], [4.013, 4.634, 4.506], [6.02, 1.158, 4.506], [2.007, 5.793, 5.325], [4.013, 2.317, 5.325], [-2.007, 5.793, 5.325], [0.0, 2.317, 5.325], [0.012, 2.253, 7.763], [4.15, 2.388, 7.802], [-2.054, 5.879, 7.807], [1.936, 5.681, 7.8], [4.007, 0.064, 8.597], [2.05, 3.316, 8.665], [3.859, 6.893, 8.687], [-1.858, 3.593, 8.681], [-0.137, 2.16, 11.02], [3.08, 6.769, 11.017], [3.351, 0.57, 10.996], [-1.353, 4.329, 11.053], [2.268, 2.815, 11.143], [1.103, 5.097, 11.079], [4.207, 4.483, 11.196], [4.217, 1.763, 13.018], [-1.381, 6.287, 13.104], [6.936, 1.687, 13.26], [1.472, 6.285, 13.344], [0.236, 3.986, 13.382], [4.123, 6.252, 13.392], [5.496, 3.892, 13.416], [1.63, 1.718, 13.485], [2.834, 3.998, 13.469], [-1.171, 4.807, 15.45], [4.178, 4.815, 15.554], [1.48, 4.803, 15.558], [5.519, 2.384, 15.579], [4.169, 0.102, 15.59], [2.879, 2.407, 15.614], [0.186, 2.376, 15.608], [1.575, 0.091, 15.688], [6.799, 0.111, 15.716], [5.504, 0.876, 17.814], [2.839, 0.881, 17.816], [0.166, 0.854, 17.813], [1.481, 3.146, 17.883], [-1.159, 3.137, 17.896], [4.205, 3.162, 17.907], [-2.494, 5.424, 17.889], [2.84, 5.417, 17.913], [0.154, 5.424, 17.899], [5.513, 3.909, 20.12], [2.835, 3.931, 20.155], [0.164, 3.898, 20.121], [1.492, 6.176, 20.125], [-1.165, 6.174, 20.156], [4.168, 6.175, 20.122], [1.511, 1.501, 20.161], [6.848, 1.484, 20.138], [4.165, 1.5, 20.153]]}}, {"contact_face": "(101)", "contact_strains_percent": [4.6, -4.2], "area_angstrom2": 83.7, "formula": "Ge83Pt50V20", "electron_barrier_eV": 0.61, "hole_barrier_eV": 0.05, "interface_energy_J_per_m2": 0.45, "k_mesh": [4, 2, 1], "largest_force_eV_per_angstrom": 0.074, "relaxation_settled": true, "thickest_mixed_layer_angstrom": 1.0, "contact_atoms": 70, "contact_atoms_over_3.6_angstrom_from_the_semiconductors": 38, "structure_from_the_learned_potential": {"lattice_angstrom": [[0.0, 6.951, 0.0], [-12.04, 0.0, 0.0], [-1.282, -0.509, 34.825]], "species": ["Pt", "Pt", "Pt", "Pt", "Pt", "V", "V", "V", "V", "V", "Pt", "Pt", "Pt", "Pt", "Pt", "Ge", "Pt", "Pt", "Pt", "Ge", "Pt", "Ge", "Pt", "Ge", "Ge", "Ge", "Ge", "Ge", "Ge", "Ge", "Ge", "Ge", "Ge", "Ge", "Ge", "Ge", "Ge", "Ge", "Ge", "Ge", "Ge", "Ge", "Ge", "Ge", "Ge", "Ge", "Ge", "Ge", "Ge", "Ge", "Ge", "Ge", "Ge", "Ge", "Ge", "Ge", "Ge", "Ge", "Ge", "Ge", "Ge", "Ge", "Ge", "Ge", "Ge", "Ge", "Ge", "Ge", "Ge", "Ge", "Ge", "Ge", "Ge", "Ge", "Ge", "Ge", "Ge", "Ge", "Ge", "Ge", "Ge", "Ge", "Ge", "Ge", "Ge", "Ge", "Ge", "Ge", "Ge", "Ge", "Ge", "Ge", "Ge", "Ge", "Ge", "Ge", "Ge", "Ge", "Ge", "Ge", "Ge", "Ge", "Ge", "Pt", "Pt", "Pt", "Pt", "Pt", "Pt", "Pt", "Pt", "Pt", "Pt", "V", "V", "V", "V", "V", "Pt", "Pt", "Pt", "Pt", "Pt", "Pt", "Pt", "Pt", "Pt", "Pt", "V", "V", "V", "V", "V", "Pt", "Pt", "Pt", "Pt", "Pt", "Pt", "Pt", "Pt", "Pt", "Pt", "V", "V", "V", "V", "V", "Pt", "Pt", "Pt", "Pt", "Pt"], "cartesian_positions_angstrom": [[-2.412, 5.668, -14.668], [-4.81, 3.056, -14.502], [-7.301, 0.135, -14.485], [-0.094, 1.611, -14.475], [-9.635, 4.423, -14.407], [-6.846, 4.619, -13.905], [-11.981, 6.053, -13.808], [-9.338, 2.026, -13.626], [-2.234, 3.243, -13.77], [-4.688, 0.518, -13.697], [-2.102, 0.543, -12.721], [-11.892, 3.715, -12.646], [-6.674, 2.075, -12.619], [-9.544, 6.58, -12.574], [-3.888, 5.067, -12.464], [-11.824, 1.214, -12.017], [-6.31, 6.312, -11.912], [-3.955, 2.429, -11.904], [-8.196, 4.221, -11.876], [-1.968, 3.992, -11.183], [-9.941, 2.32, -11.054], [-5.838, 3.918, -11.082], [-0.393, 6.017, -11.061], [-4.019, 0.152, -11.052], [-10.371, 4.81, -10.889], [-8.047, 0.78, -10.944], [-0.098, 6.843, -8.732], [-1.968, 3.466, -8.69], [-10.028, 3.472, -8.644], [-5.971, 3.539, -8.623], [-3.999, 6.958, -8.585], [-8.021, 0.056, -8.565], [-10.119, 1.116, -7.836], [-1.995, 1.159, -7.812], [-8.008, 4.645, -7.808], [-6.002, 1.204, -7.792], [-3.957, 4.632, -7.792], [-12.043, 4.608, -7.745], [-6.02, 1.158, -5.325], [-8.027, 4.634, -5.325], [-2.007, 1.158, -5.325], [-4.013, 4.634, -5.325], [-10.033, 1.158, -5.325], [0.0, 4.634, -5.325], [-4.013, 2.317, -4.506], [-6.02, 5.793, -4.506], [0.0, 2.317, -4.506], [-2.007, 5.793, -4.506], [-8.027, 2.317, -4.506], [-10.033, 5.793, -4.506], [-4.013, 2.317, -2.048], [-6.02, 5.793, -2.048], [0.0, 2.317, -2.048], [-2.007, 5.793, -2.048], [-8.027, 2.317, -2.048], [-10.033, 5.793, -2.048], [-2.007, 3.476, -1.229], [-4.013, 6.951, -1.229], [-10.033, 3.476, -1.229], [0.0, 6.951, -1.229], [-6.02, 3.476, -1.229], [-8.027, 6.951, -1.229], [-2.007, 3.476, 1.229], [-4.013, 6.951, 1.229], [-10.033, 3.476, 1.229], [0.0, 6.951, 1.229], [-6.02, 3.476, 1.229], [-8.027, 6.951, 1.229], [0.0, 4.634, 2.048], [-2.007, 1.158, 2.048], [-8.027, 4.634, 2.048], [-10.033, 1.158, 2.048], [-4.013, 4.634, 2.048], [-6.02, 1.158, 2.048], [0.0, 4.634, 4.506], [-2.007, 1.158, 4.506], [-8.027, 4.634, 4.506], [-10.033, 1.158, 4.506], [-4.013, 4.634, 4.506], [-6.02, 1.158, 4.506], [-10.033, 5.793, 5.325], [0.0, 2.317, 5.325], [-6.02, 5.793, 5.325], [-8.027, 2.317, 5.325], [-2.007, 5.793, 5.325], [-4.013, 2.317, 5.325], [-10.011, 5.716, 7.75], [-4.052, 2.366, 7.76], [-12.011, 2.301, 7.791], [-1.995, 5.824, 7.796], [-8.12, 2.298, 7.827], [-6.073, 5.75, 7.851], [-1.996, 3.488, 8.509], [-11.983, 6.92, 8.568], [-4.033, 0.044, 8.561], [-8.107, 6.907, 8.727], [-6.085, 3.366, 8.785], [-10.143, 3.488, 8.868], [-1.678, 3.567, 10.93], [-11.352, 6.409, 10.906], [-4.137, 0.809, 10.912], [-8.837, 2.241, 10.976], [-6.506, 5.072, 10.995], [-8.52, 6.708, 11.178], [-6.194, 2.584, 11.238], [-10.938, 3.936, 11.336], [-3.877, 5.317, 11.644], [-1.344, 1.182, 11.656], [-1.109, 5.45, 12.385], [-3.554, 2.683, 12.38], [-10.659, 1.272, 12.409], [-5.953, 0.037, 12.443], [-8.308, 4.136, 12.468], [-3.129, 0.17, 13.37], [-10.389, 5.744, 13.408], [-0.754, 2.973, 13.436], [-5.609, 4.387, 13.446], [-8.005, 1.614, 13.453], [-10.306, 3.31, 14.194], [-7.869, 6.141, 14.2], [-5.5, 1.983, 14.227], [-0.598, 0.522, 14.254], [-3.02, 4.667, 14.235], [-0.253, 4.919, 15.079], [-9.912, 0.72, 15.064], [-5.056, 6.315, 15.011], [-2.717, 2.075, 15.038], [-7.545, 3.55, 15.089], [-7.37, 1.104, 15.964], [-4.922, 3.854, 15.948], [-0.13, 2.476, 15.99], [-9.71, 5.222, 15.966], [-2.448, 6.594, 15.954], [-9.606, 2.785, 16.854], [-7.124, 5.644, 16.833], [-2.294, 4.16, 16.826], [-11.956, 0.065, 16.897], [-4.817, 1.406, 16.85], [-11.59, 4.431, 17.728], [-9.246, 0.179, 17.694], [-4.346, 5.77, 17.589], [-2.052, 1.577, 17.668], [-6.849, 3.031, 17.693], [-6.701, 0.605, 18.589], [-4.215, 3.299, 18.48], [-11.496, 1.994, 18.598], [-9.014, 4.701, 18.52], [-1.8, 6.105, 18.534], [-8.884, 2.232, 19.483], [-6.381, 5.133, 19.432], [-1.594, 3.639, 19.441], [-11.32, 6.529, 19.573], [-4.105, 0.851, 19.48]]}, "structure_relaxed_in_r2scan": {"lattice_angstrom": [[0.0, 6.951, 0.0], [-12.04, 0.0, 0.0], [-1.213, -0.502, 34.738]], "species": ["Pt", "Pt", "Pt", "Pt", "Pt", "V", "V", "V", "V", "V", "Pt", "Pt", "Pt", "Pt", "Pt", "Ge", "Pt", "Pt", "Pt", "Ge", "Pt", "Ge", "Pt", "Ge", "Ge", "Ge", "Ge", "Ge", "Ge", "Ge", "Ge", "Ge", "Ge", "Ge", "Ge", "Ge", "Ge", "Ge", "Ge", "Ge", "Ge", "Ge", "Ge", "Ge", "Ge", "Ge", "Ge", "Ge", "Ge", "Ge", "Ge", "Ge", "Ge", "Ge", "Ge", "Ge", "Ge", "Ge", "Ge", "Ge", "Ge", "Ge", "Ge", "Ge", "Ge", "Ge", "Ge", "Ge", "Ge", "Ge", "Ge", "Ge", "Ge", "Ge", "Ge", "Ge", "Ge", "Ge", "Ge", "Ge", "Ge", "Ge", "Ge", "Ge", "Ge", "Ge", "Ge", "Ge", "Ge", "Ge", "Ge", "Ge", "Ge", "Ge", "Ge", "Ge", "Ge", "Ge", "Ge", "Ge", "Ge", "Ge", "Ge", "Pt", "Pt", "Pt", "Pt", "Pt", "Pt", "Pt", "Pt", "Pt", "Pt", "V", "V", "V", "V", "V", "Pt", "Pt", "Pt", "Pt", "Pt", "Pt", "Pt", "Pt", "Pt", "Pt", "V", "V", "V", "V", "V", "Pt", "Pt", "Pt", "Pt", "Pt", "Pt", "Pt", "Pt", "Pt", "Pt", "V", "V", "V", "V", "V", "Pt", "Pt", "Pt", "Pt", "Pt"], "cartesian_positions_angstrom": [[-2.457, 5.66, -14.642], [-4.911, 3.057, -14.472], [-7.394, 0.125, -14.44], [-0.128, 1.577, -14.449], [-9.725, 4.328, -14.412], [-6.976, 4.592, -13.903], [-12.038, 6.04, -13.809], [-9.365, 1.932, -13.551], [-2.289, 3.245, -13.718], [-4.739, 0.505, -13.627], [-2.159, 0.52, -12.701], [-11.917, 3.724, -12.638], [-6.699, 2.022, -12.611], [-9.573, 6.453, -12.605], [-3.94, 5.025, -12.472], [-11.962, 1.272, -11.977], [-6.344, 6.264, -11.853], [-3.998, 2.403, -11.849], [-8.213, 4.149, -11.812], [-1.994, 4.005, -11.169], [-10.021, 2.274, -11.022], [-5.862, 3.88, -11.051], [-0.33, 6.014, -11.067], [-4.027, 0.106, -11.023], [-10.361, 4.77, -10.82], [-8.127, 0.735, -10.964], [-0.076, 6.852, -8.741], [-1.961, 3.505, -8.676], [-9.992, 3.488, -8.588], [-5.947, 3.546, -8.596], [-3.979, 6.974, -8.566], [-7.998, 0.07, -8.571], [-10.109, 1.099, -7.841], [-1.966, 1.177, -7.823], [-7.976, 4.665, -7.795], [-5.984, 1.207, -7.788], [-3.942, 4.652, -7.774], [-12.026, 4.625, -7.739], [-6.02, 1.158, -5.325], [-8.027, 4.634, -5.325], [-2.007, 1.158, -5.325], [-4.013, 4.634, -5.325], [-10.033, 1.158, -5.325], [0.0, 4.634, -5.325], [-4.013, 2.317, -4.506], [-6.02, 5.793, -4.506], [0.0, 2.317, -4.506], [-2.007, 5.793, -4.506], [-8.027, 2.317, -4.506], [-10.033, 5.793, -4.506], [-4.013, 2.317, -2.048], [-6.02, 5.793, -2.048], [0.0, 2.317, -2.048], [-2.007, 5.793, -2.048], [-8.027, 2.317, -2.048], [-10.033, 5.793, -2.048], [-2.007, 3.476, -1.229], [-4.013, 6.951, -1.229], [-10.033, 3.476, -1.229], [0.0, 6.951, -1.229], [-6.02, 3.476, -1.229], [-8.027, 6.951, -1.229], [-2.007, 3.476, 1.229], [-4.013, 6.951, 1.229], [-10.033, 3.476, 1.229], [0.0, 6.951, 1.229], [-6.02, 3.476, 1.229], [-8.027, 6.951, 1.229], [0.0, 4.634, 2.048], [-2.007, 1.158, 2.048], [-8.027, 4.634, 2.048], [-10.033, 1.158, 2.048], [-4.013, 4.634, 2.048], [-6.02, 1.158, 2.048], [0.0, 4.634, 4.506], [-2.007, 1.158, 4.506], [-8.027, 4.634, 4.506], [-10.033, 1.158, 4.506], [-4.013, 4.634, 4.506], [-6.02, 1.158, 4.506], [-10.033, 5.793, 5.325], [0.0, 2.317, 5.325], [-6.02, 5.793, 5.325], [-8.027, 2.317, 5.325], [-2.007, 5.793, 5.325], [-4.013, 2.317, 5.325], [-9.978, 5.738, 7.766], [-4.052, 2.375, 7.763], [-12.0, 2.3, 7.799], [-1.994, 5.812, 7.782], [-8.12, 2.304, 7.842], [-6.085, 5.748, 7.848], [-1.995, 3.475, 8.513], [-11.982, 6.904, 8.534], [-4.032, 0.038, 8.51], [-8.083, 6.925, 8.774], [-6.083, 3.369, 8.798], [-10.138, 3.503, 8.874], [-1.735, 3.544, 10.938], [-11.46, 6.411, 10.882], [-3.986, 0.717, 10.874], [-8.871, 2.269, 10.95], [-6.476, 5.07, 11.023], [-8.425, 6.731, 11.26], [-6.226, 2.592, 11.278], [-10.96, 3.922, 11.382], [-3.873, 5.21, 11.569], [-1.392, 1.123, 11.575], [-1.15, 5.44, 12.397], [-3.606, 2.622, 12.392], [-10.692, 1.265, 12.352], [-5.825, 0.04, 12.433], [-8.34, 4.15, 12.449], [-3.115, 0.106, 13.302], [-10.402, 5.736, 13.3], [-0.787, 2.961, 13.405], [-5.611, 4.392, 13.455], [-8.034, 1.642, 13.425], [-10.325, 3.274, 14.162], [-7.816, 6.169, 14.15], [-5.565, 1.992, 14.235], [-0.592, 0.527, 14.206], [-3.004, 4.616, 14.204], [-0.219, 4.926, 15.034], [-9.905, 0.651, 14.994], [-4.947, 6.324, 14.987], [-2.748, 1.992, 14.997], [-7.569, 3.587, 15.062], [-7.432, 1.131, 15.921], [-4.941, 3.852, 15.916], [-0.186, 2.488, 15.952], [-9.624, 5.169, 15.92], [-2.354, 6.526, 15.929], [-9.634, 2.735, 16.78], [-7.054, 5.672, 16.789], [-2.265, 4.1, 16.772], [-11.954, 0.074, 16.849], [-4.902, 1.395, 16.838], [-11.561, 4.427, 17.65], [-9.232, 0.132, 17.609], [-4.277, 5.768, 17.542], [-2.096, 1.516, 17.617], [-6.887, 3.058, 17.647], [-6.761, 0.632, 18.573], [-4.239, 3.3, 18.426], [-11.557, 1.997, 18.512], [-8.996, 4.667, 18.493], [-1.76, 6.064, 18.479], [-8.925, 2.195, 19.398], [-6.389, 5.153, 19.409], [-1.6, 3.604, 19.366], [-11.299, 6.508, 19.492], [-4.16, 0.861, 19.433]]}}], "notes_on_the_results": {"notes": ["at hole barriers under 0.02 eV the Fermi level is inside r²SCAN's own valence band, whose holes may hold the barrier up", "in 1 of its 4 cells the two crystals have mixed, so the interface isn't abrupt: the barrier there is that of the mixed layer found, and not of the contact's own crystal and face, and the interface energy includes the heat of that reaction, as far as this thin cell and short search let it go", "the search could add or remove atoms at the chemical potentials given, as if from a reservoir, and the interface energy includes what that gained; had the two crystals been their only source, with pure elements left over, the same cells would give 0.88 J/m², or less if those elements reacted in turn"]}, "run_times": ["structure search with the learned potential PET-MAD, 8 runs (104 to 208 atoms): 587 to 1,801 s each on 16 vCPUs (AMD EPYC).", "r²SCAN relaxation in our DFT code, 4 runs (104 to 153 atoms): 73 to 616 s each on 16 vCPUs (AMD EPYC, Intel Xeon).", "r²SCAN single point in our DFT code (152 atoms): 879 s on 16 vCPUs (AMD EPYC).", "r²SCAN single point in our DFT code, 3 runs (104 to 153 atoms): 142 to 228 s each on 16 vCPUs (AMD EPYC)."]}